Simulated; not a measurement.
{"formula": "Fe5V(PO4)6", "space_group": "P1", "property": "relaxed structure and formation energy", "method": {"name": "r²SCAN+U (U = 2.5 eV on Fe and 1 eV on V)", "program": "dft", "known_error": "On oxides and halides with a U in our tests, it missed measured formation enthalpies by 0.03 eV per atom and volumes by 1% on average. Its competing phases and elements may have used any of our builds. Put on one zero, their energies agreed within 0.13 meV per atom in nine of ten, but about one magnetic run in fifty ended in another state."}, "notes": ["A learned potential took the relaxation's first steps, and DFT finished it. No distortion of lower symmetry was looked for, except any that an order of spins or orbitals brings, so the crystal may be unstable against one.", "The hull is built from a list of measured and predicted phases of these elements, in the same method. Most of those were relaxed by a learned potential and then loosely by DFT, which in a few left the potential's cell as it was.", "The energies of the metals with a U, and of O₂, F₂ and Cl₂, each have a shift that is fitted to measured formation enthalpies.", "A label such as Fe1 counts that element's sites, in the structure's order.", "The formation energy is relative to Fe's fitted energy, V's fitted energy, black P (measured enthalpies usually start from red P or else from white P, which lies higher) and O₂'s fitted energy.", "In our tests on oxides, the gap in r²SCAN with a U missed measured ones by 0.5 eV on average, and was about as often too wide as too narrow.", "r²SCAN+U can choose the wrong magnetic order, or give one to a crystal that really has none.", "With a U, an order of the d orbitals can distort a crystal far more than it really does."], "caution": "Some of these results are doubtful; see the notes after them.", "values": {"formation_energy_eV_per_atom": -2.234, "energy_above_hull_meV_per_atom": 26, "band_gap_eV": 0.87, "gap_is_direct": true, "least_direct_gap_eV": 0.87, "density_g_per_cm3": 3.47, "volume_Å3_per_atom": 11.95, "magnetic_order": "ferrimagnetic", "kind_of_order_is_decided_in_this_method": true, "net_moment_μB_per_formula_unit": 5.0, "dimensions_of_bonding": 3, "is_polar": true, "nearest_neighbours_Å": {"P–O": 1.5, "V–O": 1.86, "Fe–O": 1.9}, "neighbours": {"Fe1 and Fe3": "6 O at 1.90 to 2.11 Å [FeO₆ octahedron, uneven bonds, angles 74 to 100°]", "Fe2": "6 O (1 at 2.13, 3 at 2.17 and 2 at 2.20 Å)", "Fe4": "6 O (1 at 2.05, 1 at 2.06 and 4 at 2.07 Å) [FeO₆ octahedron, angles 76 to 105°]", "Fe5": "6 O at 1.91 to 2.16 Å [FeO₆ octahedron, uneven bonds, angles 73 to 101°]", "V": "6 O (3 at 1.86, 2 at 1.97 and 1 at 2.00 Å) [VO₆ octahedron, angles 81 to 99°]", "P1, P2, P3, P4, P5 and P6": "4 O at 1.50 to 1.56 Å", "O1, O5, O8, O12, O16, O17, O20, O21 and O24": "1 P at 1.50 to 1.52 Å and 1 Fe at 1.90 to 1.91 Å (P–O–Fe 150 to 152°)", "O2, O6 and O11": "1 P at 1.56 Å, 1 V at 1.97 to 2.00 Å and 1 Fe at 2.17 to 2.20 Å", "O3, O7, O10, O14, O15, O18, O19, O22 and O23": "1 P at 1.53 to 1.56 Å and 2 Fe at 2.05 to 2.17 Å", "O4, O9 and O13": "1 P at 1.54 Å and 1 V at 1.86 Å (P–O–V 153 to 155°)"}, "shortest_distances_of_other_pairs_Å": {"Fe–Fe": 2.89, "Fe–V": 2.92}, "lowest_mixture_of_other_formulas": [{"formula": "FePO4", "space_group": "P-1", "share_of_atoms": 0.833, "formation_energy_eV_per_atom": -2.197, "structure_is_from": "the Materials Project"}, {"formula": "VPO4", "space_group": "Cmcm", "share_of_atoms": 0.167, "formation_energy_eV_per_atom": -2.574, "structure_is_from": "the Materials Project"}], "energy_above_that_mixture_meV_per_atom": 26}, "structure": {"cell": {"a": 8.368, "b": 8.393, "c": 8.41, "alpha": 61.24, "beta": 61.39, "gamma": 61.41}, "sites": [["Fe", "1a", 0, 0, 0], ["Fe", "1a", 0.1406, 0.142, 0.1437], ["Fe", "1a", 0.4956, 0.4962, 0.4966], ["Fe", "1a", 0.6413, 0.6418, 0.6428], ["Fe", "1a", 0.7884, 0.7899, 0.7911], ["V", "1a", 0.2842, 0.286, 0.2869], ["P", "1a", 0.0948, 0.3949, 0.6845], ["P", "1a", 0.1905, 0.8942, 0.6007], ["P", "1a", 0.3947, 0.6838, 0.0953], ["P", "1a", 0.5977, 0.1908, 0.8958], ["P", "1a", 0.684, 0.0962, 0.3957], ["P", "1a", 0.8932, 0.6005, 0.1933], ["O", "1a", 0.0317, 0.8301, 0.6352], ["O", "1a", 0.0498, 0.3987, 0.216], ["O", "1a", 0.0814, 0.2384, 0.8811], ["O", "1a", 0.1443, 0.3228, 0.524], ["O", "1a", 0.1484, 0.9629, 0.7563], ["O", "1a", 0.2115, 0.053, 0.4006], ["O", "1a", 0.2405, 0.882, 0.0793], ["O", "1a", 0.2461, 0.4731, 0.6399], ["O", "1a", 0.3214, 0.5239, 0.1431], ["O", "1a", 0.3903, 0.7334, 0.5876], ["O", "1a", 0.3958, 0.2116, 0.0533], ["O", "1a", 0.472, 0.6372, 0.2475], ["O", "1a", 0.524, 0.1458, 0.3218], ["O", "1a", 0.5537, 0.6897, 0.8958], ["O", "1a", 0.5854, 0.3906, 0.735], ["O", "1a", 0.633, 0.0329, 0.8311], ["O", "1a", 0.6387, 0.2469, 0.4738], ["O", "1a", 0.6901, 0.8956, 0.5533], ["O", "1a", 0.7315, 0.5872, 0.3923], ["O", "1a", 0.7529, 0.1481, 0.9667], ["O", "1a", 0.8295, 0.6373, 0.034], ["O", "1a", 0.8825, 0.0831, 0.2405], ["O", "1a", 0.8943, 0.5527, 0.691], ["O", "1a", 0.9632, 0.7551, 0.1535]], "relaxed_in": "r²SCAN+U (U = 2.5 eV on Fe and 1 eV on V)", "before_relaxation": {"source": "a calculated one from the Materials Project", "space_group": "R3", "cell": {"a": 8.627, "c": 20.513}, "sites": [["Fe", "3a", 0, 0, 0], ["Fe", "3a", 0, 0, 0.1432], ["Fe", "3a", 0, 0, 0.3541], ["Fe", "3a", 0, 0, 0.5004], ["Fe", "3a", 0, 0, 0.6452], ["V", "3a", 0, 0, 0.8561], ["P", "9b", 0, 0.2949, 0.7501], ["P", "9b", 0.0388, 0.6684, 0.915], ["O", "9b", 0.0006, 0.7996, 0.3114], ["O", "9b", 0.0109, 0.1948, 0.8109], ["O", "9b", 0.0126, 0.8351, 0.9221], ["O", "9b", 0.0193, 0.1829, 0.4297], ["O", "9b", 0.1423, 0.4607, 0.3549], ["O", "9b", 0.1434, 0.6774, 0.8547], ["O", "9b", 0.1654, 0.4828, 0.7417], ["O", "9b", 0.1661, 0.6787, 0.2383]]}}, "notes_on_the_results": {"notes": ["The crystal's structure is within 0.1 Å of space group R3.", "The crystal's relaxation began in space group R3 with 36 atoms in the primitive cell, and didn't keep that symmetry.", "Through their 6 O, Fe1, Fe3 and Fe5 each share a face with 1 Fe, and corners with 6 P. Through its 6 O, Fe2 shares faces with 1 Fe and 1 V, and corners with 6 P. Through its 6 O, Fe4 shares faces with 2 Fe, and corners with 6 P. Through its 6 O, V shares a face with 1 Fe, and corners with 6 P. Through its 4 O, each P shares corners with 5 Fe and 1 V.", "The FePO₄ in the mixture lies 17 meV per atom below a measured form, which is in space group P3_121 (COD 1518115).", "No other structure of this formula was found to lie lower.", "Occupations of the d shells' natural orbitals, out of 1 for each spin, with U = 2.5 eV on Fe and 1 eV on V: Fe2, majority 1.00 × 3, 0.99 × 2 and minority 0.97, 0.09, 0.07, 0.02 × 2; Fe1, majority 1.00, 0.99 × 4 and minority 0.22, 0.21, 0.10 × 2, 0.08; Fe5, majority 1.00, 0.99 × 4 and minority 0.21 × 2, 0.11 × 2, 0.08; Fe4, majority 0.99 × 5 and minority 0.23 × 2, 0.09 × 2, 0.05. Other sites are left out.", "The electrons with a U may settle in several states, and this is the lowest that a search found in this cell. The orbitals with a U have less symmetry than the starting structure, and the atoms were free to follow.", "The band gap is direct, at the zone-boundary point k = (0, 0, 0.5). Both edges of the gap belong to the minority spin. The conduction bands are as low at Γ, to within 0.01 eV. Here k is in the reciprocal axes of the conventional cell."]}, "run_times": {"relaxation_and_ground_state": ["The learned potential PET-OMat, first guess at the structure, which DFT may not use (36 atoms): 11 s on 4 vCPUs (AMD EPYC).", "r²SCAN+U single point, 97 runs: from 16 s (36 atoms, 3×3×3 k-mesh, spin-polarised) to 9.3 min (36 atoms, 192 k-points, spin-polarised) on 16 vCPUs (AMD EPYC), summing to 3.6 h.", "r²SCAN+U search for the lowest filling of the orbitals, 3 runs (36 atoms, spin-polarised, light settings): from 11 min to 58 min (both of those: 8 k-points) on 4 vCPUs (AMD EPYC), summing to 85 min.", "r²SCAN+U relaxation, 5 runs (36 atoms, spin-polarised): from 2.6 min (50 k-points, 7 steps) to 14 min (48 k-points, 16 steps) on 16 vCPUs (AMD EPYC), summing to 44 min.", "r²SCAN+U single point with band energies, 2 runs (36 atoms, 5×5×5 k-mesh, spin-polarised): 2.8 min (bands at 70 k-points) and 4.8 min (bands at 230 k-points) on 16 vCPUs (AMD EPYC).", "Together these used 77 vCPU-hours."]}}